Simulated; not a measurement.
{"material": "amorphous Si₅₉Sr₂₄La₁₇ oxynitride with 34% N", "nominal_atomic_percent": {"La": 6.99, "N": 20.02, "O": 38.86, "Si": 24.26, "Sr": 9.87}, "how_its_cells_were_made": "The learned potential PET-MAD-S 1.6 cooled 6 melts of about 100 atoms (starting temperature 4000 to 4300 K) at 88 to 94 K/ps, with its pressure corrected to DFT's, to 45% of their starting temperature, and then to 300 K in a few ps. VASP, in r²SCAN+rVV10 without spin, then relaxed each glass's atoms and volume at 0 K. Springs kept the hot anions from pairing. So fast a quench leaves more disorder than a real glass has, and the composition may really crystallise or unmix.", "cell": "Number 3 of 6. One cell's values scatter about the glass's.", "atoms_in_the_cell": {"La": 7, "N": 21, "O": 41, "Si": 26, "Sr": 10}, "structure": {"method": "A learned potential's quench, last relaxed in r²SCAN+rVV10 by our DFT code.", "cubic_cell_side_angstrom": 11.405, "positions_angstrom": {"La": [[10.34, 6.17, 4.12], [5.75, 6.48, 7.22], [10.93, 9.33, 10.41], [3.65, 8.98, 10.19], [11.1, 10.13, 3.54], [5.28, 9.25, 2.45], [2.1, 1.87, 9.86]], "N": [[3.24, 0.54, 3.82], [4.04, 0.09, 10.25], [5.91, 10.26, 8.71], [6.56, 8.89, 6.33], [5.01, 5.91, 9.65], [10.13, 10.63, 1.02], [1.46, 4.17, 6.43], [7.76, 6.19, 5.27], [2.89, 5.31, 0.24], [4.37, 10.82, 6.27], [9.15, 5.55, 1.88], [7.0, 3.69, 1.32], [1.69, 10.21, 5.5], [3.69, 10.59, 1.41], [0.11, 3.13, 9.4], [8.95, 9.97, 5.37], [0.96, 0.32, 2.19], [4.66, 3.37, 10.82], [2.61, 3.38, 3.89], [10.04, 4.64, 10.8], [10.87, 2.1, 0.69]], "O": [[7.38, 8.32, 3.73], [5.6, 1.27, 0.86], [1.79, 7.95, 11.19], [8.53, 1.13, 6.58], [1.86, 5.92, 4.2], [7.15, 6.11, 0.05], [10.19, 0.74, 4.52], [11.13, 7.14, 6.11], [3.77, 1.99, 5.94], [0.79, 0.07, 10.77], [2.94, 4.3, 8.92], [9.07, 3.86, 5.18], [0.4, 5.89, 1.12], [6.61, 6.13, 2.57], [1.8, 6.49, 7.72], [10.42, 8.1, 3.05], [0.08, 4.05, 3.99], [6.46, 10.6, 4.09], [6.66, 1.18, 9.85], [4.78, 1.35, 8.11], [6.52, 3.92, 4.37], [10.67, 5.49, 8.1], [11.22, 8.13, 8.46], [7.39, 1.78, 3.21], [7.01, 4.25, 6.99], [2.19, 0.55, 7.63], [10.0, 7.36, 11.34], [8.69, 9.62, 9.31], [3.66, 9.22, 4.03], [8.96, 2.25, 10.1], [5.18, 6.94, 4.49], [1.26, 1.49, 5.45], [3.86, 5.49, 6.66], [6.74, 7.87, 9.55], [5.09, 7.83, 0.26], [4.22, 8.46, 7.7], [4.96, 3.11, 2.44], [0.86, 5.88, 9.99], [6.94, 9.89, 11.33], [3.01, 1.54, 1.03], [10.95, 0.02, 6.87]], "Si": [[5.3, 9.6, 7.19], [9.51, 0.11, 5.86], [7.66, 4.52, 5.52], [10.2, 5.88, 0.58], [0.19, 6.81, 7.62], [2.53, 4.98, 7.43], [3.25, 10.53, 4.86], [10.3, 2.88, 10.69], [2.68, 1.95, 4.68], [2.6, 0.3, 2.21], [7.36, 9.55, 4.96], [1.52, 4.4, 4.75], [6.56, 3.1, 2.94], [7.15, 9.5, 9.76], [5.42, 2.95, 0.81], [1.09, 0.11, 6.34], [3.74, 0.8, 7.02], [6.74, 6.82, 4.11], [5.95, 6.88, 10.65], [11.35, 0.42, 0.8], [5.43, 0.39, 9.31], [3.88, 4.8, 10.31], [4.21, 0.48, 0.45], [1.58, 6.33, 11.38], [7.55, 5.33, 1.43], [11.17, 4.8, 9.52]], "Sr": [[6.43, 1.28, 5.44], [8.07, 0.72, 0.34], [10.68, 2.91, 6.78], [7.04, 3.42, 9.31], [9.05, 8.34, 7.24], [4.0, 5.33, 3.08], [9.76, 2.55, 3.15], [1.38, 3.54, 1.72], [2.63, 7.65, 5.67], [8.67, 8.54, 1.49]]}}, "density": {"method": "The volume that VASP's r²SCAN+rVV10 gave after the learned potential's quench.", "known_error": "It was 4% from the measured density (root mean square) in 45 oxide glasses and dense films.", "g_per_cm3": 3.95}, "thermal_conductivity": {"method": "Calculated by the harmonic theory of Allen and Feldman, in r²SCAN+rVV10 without spin, by our plane-wave PAW DFT code. That relaxed the cell's atoms again at its volume, to 0.003 eV/Å, and found its force constants by perturbation theory, at 500 eV and Γ. They were interpolated to 4×4×4 wavevectors, with the long-ranged forces of the Born charges. A mode's diffusivity sums its couplings to the others by the heat flux, and we gave that sum's delta function a Gaussian's standard deviation of 1.3 meV, which is four spacings of the lower half of the modes. The modes have Bose–Einstein statistics, and the structure is frozen at every temperature. Anharmonicity, the long free paths of sound waves, any electrons' heat and a film's interfaces are left out.", "known_error": "It usually reads low, and it failed its check on films. For about 55 bulk oxide glasses at room temperature, it gave a median 0.8 of the measured value, and 0.65 to 1.1 for eight in ten. About a quarter of those were measured as diffusivities, which we multiplied by our own heat capacities. For 19 oxide and nitride films the median was 0.8 too, but that range was 0.5 to 1.6, and it predicted the changes between one laboratory's films no better than assuming none. In–Zn and In–Ga–Zn oxides read 0.45 to 0.75, and no oxide of Hf or Zr could be checked. Other temperatures are nearly unchecked, and the cold values can be much lower still, as Si₃N₄'s was at 100 K.", "cautions": ["Some of these results are doubtful; see the notes after them."], "at_300_k_w_per_m_k": 0.63, "along_x_y_and_z_at_300_k_w_per_m_k": [0.68, 0.586, 0.625], "by_temperature_w_per_m_k": {"100 K": 0.341, "150 K": 0.451, "200 K": 0.529, "250 K": 0.587, "300 K": 0.63, "400 K": 0.69, "500 K": 0.727, "600 K": 0.751}, "notes_on_the_results": {"cautions": ["In this cell, some interpolated modes away from Γ are imaginary, and are left out."]}}, "dielectric_response": {"method": "Perturbation theory in r²SCAN+rVV10 by our DFT code, on a shifted 2×2×2 mesh, with the ions' part from the harmonic modes at Γ. One soft mode can dominate that part in a cell.", "known_error": "These weren't themselves checked against measurements. In 356 oxide cells both constants were a median 2% above those of a method in VASP, whose static constant erred by about 25% against measured oxides. That one was 1.6 to 1.8 times too high for five of nine films with much La or Zr, and only 0.4 to 0.6 of the four highest measured constants, those of Nb₂O₅, SrTa₂O₆, LaLuO₃ and a bismuth borate.", "electronic_dielectric_constant": 3.38, "static_dielectric_constant": 12.3, "mean_born_charges_e": {"La": 3.97, "N": -2.35, "O": -2.01, "Si": 3.04, "Sr": 2.5}}, "run_times": ["r²SCAN+rVV10 relaxation, perturbation theory with a field and Allen–Feldman sums in our DFT code (105 atoms): 535 s on 16 vCPUs (AMD EPYC)."]}